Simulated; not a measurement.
{"formula": "BaMoO3(SeO3)", "space_group": "P2_1/c", "property": "band gap", "method": {"name": "HSE06, without phonons or spin–orbit coupling, but for the values that name the coupling", "program": "dft"}, "notes": ["Coordinates of k are in the reciprocal axes of the conventional cell."], "structure": {"cell": {"a": 6.274, "b": 10.217, "c": 8.399, "beta": 95.21}, "sites": [["Ba", "4e", 0.2335, 0.1906, 0.0124], ["Mo", "4e", 0.2731, 0.5793, 0.2319], ["Se", "4e", 0.2084, 0.6025, 0.8243], ["O", "4e", 0.0611, 0.0173, 0.2254], ["O", "4e", 0.0834, 0.7388, 0.7409], ["O", "4e", 0.1058, 0.6137, 0.0043], ["O", "4e", 0.3114, 0.088, 0.6982], ["O", "4e", 0.3163, 0.5894, 0.4414], ["O", "4e", 0.4927, 0.153, 0.3258]], "relaxed_in": "r²SCAN", "starting_structure": "a calculated one from the Materials Project"}, "values": {"band_gap_eV": 4.42, "gap_type": "indirect", "valence_top_at": "zone-boundary point k = (0.5, 0.5, −0.5)", "conduction_bottom_at": "Γ", "least_direct_gap_eV": 4.55, "least_direct_gap_at": "zone-boundary point k = (0.5, 0, 0)", "band_gap_with_spin_orbit_eV": 4.41}, "ground_state": {"method": "r²SCAN", "program": "dft", "energy_above_hull_meV_per_atom": 0, "band_gap_eV": 3.42, "magnetic_order": "none"}, "notes_on_the_results": {"notes": ["The gap with spin–orbit coupling is HSE06's, less the 0.01 eV that the coupling takes from the gap in r²SCAN on this structure."], "on_the_method": {"known_error": "In our tests on 35 oxides of early transition metals to which it gave over 4 eV, HSE06's gap was always wider than the measured one, mostly an edge of absorption, by 1.0 eV on average."}}, "run_times": {"this_property": ["HSE06 single point with band energies (36 atoms, 12 k-points, bands at 6 k-points): 44 s on 16 vCPUs (AMD EPYC).", "r²SCAN+SOC single point with band energies (36 atoms, 24 k-points, with a search for the band edges over many further k-points): 42 s on 16 vCPUs (AMD EPYC).", "Together these used 23 vCPU-minutes.", "Of these, the runs added for a study of the band edges with spin–orbit coupling (methods run: r²SCAN+SOC) used 11 vCPU-minutes.", "A calculation may also rest on runs that weren't added for it."]}}